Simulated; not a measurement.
{"formula": "MgPd5Ga2", "space_group": "I4/mmm", "property": "optical response and colour of a metal", "method": {"name": "r²SCAN", "program": "dft", "known_error": "In our tests on 21 metals, its reflectance near 633 nm missed the measured one by 4 percentage points in the median, but by 19 to 28 in copper, TiN and AuAl₂, and in an earlier test by 38 in VN."}, "notes": ["The spectrum is that of independent particles, without local fields or spin–orbit coupling. The free electrons' damping isn't calculated, but taken as 0.1 eV. The transitions between bands are smeared by 0.1 eV, and their lifetimes, which would smooth peaks and dips, are left out.", "A reflectance is a flat surface's at normal incidence, and the colour is that of its mirror reflection in daylight. They and ε are means over polarisations. The film is free-standing and has that mean ε, and the sunlight is AM1.5G. The sphere is far smaller than the wavelength, and a value for a range is a mean over photon energy.", "The lowest plasmon is taken as the first energy at which ε₁ rises through zero with an ε₂ under 2, or under 5 if that zero is sharp."], "values": {"unscreened_plasma_energy_of_free_electrons_eV": 2.99, "least_unscreened_plasma_energy_over_polarisations_eV": 2.6, "polarisation_of_plasmon_and_onset": "along c", "lowest_plasmon_eV": null, "interband_onset_eV": null, "reflectance_percent": {"450 nm": 59, "550 nm": 67, "633 nm": 67, "650 nm": 67}, "permittivity_at_633_nm": {"ε1": -11, "ε2": 24}, "interband_ε2": {"0.5 eV": 70, "0.75 eV": 66, "1 eV": 60, "1.25 eV": 50, "1.5 eV": 42, "2 eV": 23, "3 eV": 11, "5 eV": 6.1}, "plasmonic_quality_−ε1/ε2_at_633_nm": 0.44, "colour_CIELAB": {"L*": 85, "a*": -3, "b*": 6, "C*": 6}, "sunlight_absorbed_by_an_opaque_piece_percent": 34, "daylight_through_a_10_nm_film_percent": 20, "width_of_hyperbolic_range_eV": 0.0, "absorption_of_a_small_sphere_in_water_um2_per_um3": {"400 to 700 nm": 17, "700 to 1350 nm": 3.1}, "mean_interband_ε2_from_800_to_2500_nm": 57}, "structure": {"cell": {"a": 5.713, "c": 7.252}, "sites": [["Mg", "2a", 0, 0, 0], ["Pd", "2b", 0, 0, 0.5], ["Pd", "8f", 0.25, 0.25, 0.25], ["Ga", "4c", 0, 0.5, 0]], "relaxed_in": "r²SCAN", "starting_structure": "a calculated one from the Alexandria database"}, "ground_state": {"method": "r²SCAN", "program": "dft", "energy_above_hull_meV_per_atom": 77, "magnetic_order": "none"}, "notes_on_the_results": {"notes": ["The free electrons' plasma energy is 2.99 eV (2.6 across c and 3.6 along c). The plasmon is given for light polarised along c, where the crystal conducts best. That polarisation's ε₁ first rises through zero at 0.40 eV, but with an ε₂ of 113 that is too damped to count as a plasmon. That polarisation has no plasmon up to 24 eV.", "For light polarised along c, the ε₂ of the transitions between bands is already over 1 at 0.3 eV, the lowest energy that is looked at, so no onset is given.", "At 633 nm, depending on the polarisation, it reflects 63% across c and 73% along c, a contrast of 10 points.", "The absorption of a small sphere of it in water has no strong, clear peak between 0.5 and 5 eV, but rises to 75 μm² per μm³ by 5 eV. The sphere's plasmon needs ε₁ near −3.5 and a small ε₂.", "From 0.78 eV to 1.40 eV, ε₁ is negative for one polarisation and positive for another, and that is the widest of several such stretches. But to count as hyperbolic it has to be larger in size than ε₂ in both, and no such range is 0.05 eV wide. Within that stretch it comes nearest at 1.03 eV, where ε is 9.8 + 55i across c and −12 + 70i along c."]}, "run_times": {"this_property": ["r²SCAN single point with independent-particle optics (8 atoms, 8×8×8 k-mesh, 127 bands, k·p interpolation between the k-points): 64 s on 4 vCPUs (AMD EPYC)."]}}